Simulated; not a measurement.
{"formula": "Hf3Pd2Si4", "space_group": "C2/m", "property": "relaxed structure and formation energy", "method": {"name": "r²SCAN", "program": "dft", "known_error": "On alloys and other crystals with few anions or none in our tests, it missed measured formation enthalpies by 0.05 eV per atom and volumes by 1.5% on average. Its competing phases and elements may have used any of our builds. Put on one zero, their energies agreed within 0.13 meV per atom in nine of ten, but about one magnetic run in fifty ended in another state."}, "notes": ["A learned potential took the relaxation's first steps, and DFT finished it. No distortion of lower symmetry was looked for, except any that an order of spins or orbitals brings, so the crystal may be unstable against one.", "The values with spin–orbit coupling rest on a further run, with no atom moved. All the others leave it out.", "The hull is built from a list of measured and predicted phases of these elements, in the same method. Most of those were relaxed by a learned potential and then loosely by DFT, which in a few left the potential's cell as it was.", "In our tests the cohesive energies of 22 transition metals missed by 0.4 eV per atom on average, and a compound carries its elements' errors in proportion.", "The states at the Fermi level are averaged over about 0.1 eV.", "A label such as Hf1 counts that element's sites, in the structure's order.", "The formation energy is relative to hcp Hf, fcc Pd (ferromagnetic in r²SCAN, unlike the real metal; the moments lower that metal by about 10 meV per Pd atom) and diamond Si.", "Our list of phases has no other structure of this formula, so none was compared."], "structure": {"cell": {"a": 10.049, "b": 3.968, "c": 7.828, "beta": 110.95}, "sites": [["Hf", "2a", 0, 0, 0], ["Hf", "4i", 0.3734, 0, 0.3031], ["Pd", "4i", 0.3318, 0, 0.6719], ["Si", "4i", 0.0823, 0, 0.4194], ["Si", "4i", 0.2785, 0, 0.9379]], "relaxed_in": "r²SCAN", "before_relaxation": {"source": "a calculated one from the Alexandria database", "space_group": "C2/m", "cell": {"a": 10.076, "b": 4.002, "c": 7.87, "beta": 111.2}, "sites": [["Hf", "2a", 0, 0, 0], ["Hf", "4i", 0.3721, 0, 0.304], ["Pd", "4i", 0.3327, 0, 0.6726], ["Si", "4i", 0.0813, 0, 0.4179], ["Si", "4i", 0.2789, 0, 0.9389]]}}, "values": {"formation_energy_eV_per_atom": -0.753, "energy_above_hull_meV_per_atom": 91, "cohesive_energy_eV_per_atom": 5.86, "band_gap_eV": 0.0, "states_at_fermi_level_per_eV_per_atom": 0.35, "unenhanced_sommerfeld_coefficient_mJ_per_K2_per_mol_of_atoms": 0.83, "density_g_per_cm3": 9.8, "volume_Å3_per_atom": 16.2, "magnetic_order": "none", "formation_energy_with_spin_orbit_eV_per_atom": -0.75, "band_gap_with_spin_orbit_eV": 0.0, "states_at_fermi_level_with_spin_orbit_per_eV_per_atom": 0.35, "dimensions_of_bonding": 3, "is_polar": false, "nearest_neighbours_Å": {"Pd–Si": 2.33, "Hf–Si": 2.67}, "neighbours": {"Hf1": "8 Si (4 at 2.89, 2 at 3.01 and 2 at 3.09 Å), 4 Pd at 3.21 Å and 6 Hf at 3.65 Å", "Hf2": "7 Si (1 at 2.67, 4 at 2.79 and 2 at 2.86 Å), 4 Pd (1 at 2.90, 2 at 2.92 and 1 at 3.06 Å) and 4 Hf (1 at 3.22 and 3 at 3.65 Å) [1 more Si at 3.36 Å]", "Pd": "4 Si (1 at 2.33, 2 at 2.37 and 1 at 2.58 Å) and 6 Hf at 2.90 to 3.21 Å", "Si1": "3 Pd (2 at 2.37 and 1 at 2.58 Å), 1 Si at 2.41 Å and 5 Hf (2 at 2.79, 2 at 2.86 and 1 at 3.09 Å)", "Si2": "1 Pd at 2.33 Å, 2 Si at 2.37 Å and 6 Hf at 2.67 to 3.01 Å"}, "shortest_distances_of_other_pairs_Å": {"Pd–Pd": 3.27}, "lowest_mixture_of_other_formulas": [{"formula": "HfPdSi", "space_group": "Pnma", "share_of_atoms": 0.667, "formation_energy_eV_per_atom": -0.979, "structure_is_from": "the Materials Project"}, {"formula": "HfSi", "space_group": "Pnma", "share_of_atoms": 0.222, "formation_energy_eV_per_atom": -0.857, "structure_is_from": "the Materials Project"}, {"formula": "Si", "share_of_atoms": 0.111}], "energy_above_that_mixture_meV_per_atom": 91}, "notes_on_the_results": {"notes": ["No lower state came from starting with parallel spins."]}, "run_times": {"relaxation_and_ground_state": ["The learned potential PET-MAD, first guess at the structure, which DFT may not use (9 atoms): 15 s on 4 vCPUs (Intel Xeon).", "r²SCAN single point, 2 runs (9 atoms): 12 s (240 k-points, light settings) and 13 s (72 k-points, spin-polarised) on 4 vCPUs (AMD EPYC).", "r²SCAN single point, 3 runs (9 atoms): from 8 s (240 k-points, spin-polarised, light settings) to 27 s (750 k-points) on 16 vCPUs, summing to 44 s.", "r²SCAN relaxation (9 atoms, 288 k-points, 6 steps): 12 s on 16 vCPUs (Intel Xeon).", "r²SCAN single point with band energies (9 atoms, 375 k-points, bands at 432 k-points): 16 s on 16 vCPUs (Intel Xeon).", "r²SCAN single point with density of states (9 atoms, 144 k-points, 1,152-point k-mesh for the density of states): 9 s on 16 vCPUs (Intel Xeon).", "r²SCAN+SOC single point with density of states (9 atoms, 144 k-points, 1,152-point k-mesh for the density of states): 59 s on 16 vCPUs (Intel Xeon).", "Together these used 40 vCPU-minutes."]}}